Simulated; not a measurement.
{"formula": "Na2NpCl5", "space_group": "Cmcm", "property": "Bader charges", "method": {"name": "r²SCAN+U (U = 1 eV on Np), with Bader's analysis of the density", "program": "our DFT code", "known_error": "In our tests on over 100 crystals, our DFT code's and VASP's mean charges of an element differed by 0.01 e in the median, and by about 0.3 e at most, in perchlorates, where our DFT code's match a calculation with all the electrons."}, "notes": ["A Bader charge is not an oxidation state: in a salt it's usually smaller, and in an alloy it also counts how the atoms share the space.", "Our own script averages the atoms' charges, and gives any maximum of the density on a bond between two like atoms of a non-metal or metalloid to those atoms.", "The values leave out spin–orbit coupling.", "The remaining notes are on the crystal's structure and ground state.", "The ground state's moments on neptunium are the spins alone, without the orbital moments that spin–orbit coupling brings. The real moments on neptunium, and their order, may be quite different, or they may vanish.", "r²SCAN+U can choose the wrong magnetic order, or give one to a crystal that really has none."], "caution": "The crystal's structure or ground state is in some doubt; see the notes after the results.", "values": {"mean_charges_e": {"Na": 0.89, "Np": 2.12, "Cl": -0.78}, "mean_basin_volumes_Å3": {"Na": 9.7, "Np": 21.9, "Cl": 36.5}}, "structure": {"cell": {"a": 5.409, "b": 13.49, "c": 13.874}, "sites": [["Na", "8f", 0, 0.1459, 0.052], ["Np", "4c", 0, 0.807, 0.25], ["Cl", "4c", 0, 0.2513, 0.25], ["Cl", "8f", 0, 0.0453, 0.6202], ["Cl", "8f", 0, 0.3088, 0.583]], "relaxed_in": "r²SCAN+U (U = 1 eV on Np)", "starting_structure": "a calculated one from the Alexandria database"}, "ground_state": {"method": "r²SCAN+U", "program": "our DFT code", "energy_above_hull_meV_per_atom": 73, "magnetic_order": "ferromagnetic", "kind_of_order_is_decided_in_this_method": false}, "notes_on_the_results": {"notes": ["The basins leave out 12% of the cell, where the density is under 0.001 electrons per bohr³.", "The remaining notes are on the crystal's structure and ground state.", "The magnetic order is undecided, since the lowest states are too close to rank with confidence."]}, "run_times": {"this_property": ["Our DFT code, r²SCAN+U single point with Bader charges (16 atoms, 80 k-points, spin-polarised): 32 s on 16 vCPUs (Intel Xeon)."]}}